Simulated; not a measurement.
{"material": "amorphous Nb₀.₆Ba₀.₄O₁.₃₈N₀.₃₅ on InGaSb₂", "family": "amorphous insulators on silicon, germanium and other cubic channels", "design": {"channel": "InGaSb2", "host": "Nb", "guest": "Ba", "share": 0.4, "nitrogen": 0.2}, "what": "one cell of amorphous Nb₀.₆Ba₀.₄O₁.₃₈N₀.₃₅", "formula": "Ba14Nb21N11O50", "method": "Quenched from the melt with the learned potential PET-MAD, which also gave the vibrations, and relaxed with its cell in r²SCAN (our DFT code). The gap with vibrations is from one snapshot, so its difference from the gap at rest is noisy. A gap is at Γ. It passes over one filled level for every 20 anions, and up to as many empty ones that are spread over fewer than ten atoms. The optical permittivity is from r²SCAN in VASP.", "check_against_measurements": {"summary": "This method failed its check, against internal photoemission from one group on 12 channels and photoemission from seven groups on silicon. Between channels, a change in the insulator's conduction edge over the channel's valence edge was 0.68 eV off (root mean square), where 0.5 was allowed and predicting no change gives 0.70. A change of insulator was 0.69 eV off for electrons, against 0.64, and 0.87 for holes, against 0.92. Without silica, both were about twice as far off as predicting no change. Against internal photoemission, the conduction edges of insulators other than silica lay 0.5 eV too low on silicon, on average, and 0.5 eV too high on germanium. Barriers for holes were 0.7 eV too high on average, and Al₂O₃'s and HfO₂'s on silicon 0.9 to 2.3 eV too high. Nine of the alloy channels weren't compared, SiGe among them. The channel's gap, which the barrier for electrons subtracts, is unchecked, as are the density, the permittivity and the bonds.", "properties": {}}, "caveats": ["By our own rule, a cell is partly crystallised if its cations' strongest Bragg peak is over half a perfect crystal's. Glassy ones have 0.15 to 0.4 of it, and some lie between.", "The hybrid's gaps of these glasses can miss those of real films by about 2 eV either way. Silica's is 9.9 eV against a measured 8.9 (Afanas'ev and Stesmans, 2000)."], "quench_ps": 13.8, "partly_crystallised": false, "gap_ev": {"r2scan": 3.232, "hse06": 4.038, "dielectric_dependent_pbe0": 4.758, "dielectric_dependent_pbe0_with_vibrations": 4.602}, "cations": {"Ba": {"anions_around": 6.786, "median_bond_angstrom": 2.757}, "Nb": {"anions_around": 5.143, "median_bond_angstrom": 1.943}}, "largest_force_left_ev_angstrom": 0.061, "structure_from_learned_potential": {"lattice_angstrom": [[11.947, 0.0, 0.0], [0.0, 11.947, 0.0], [0.0, 0.0, 11.947]], "sites_fractional": [["O", 0.3458, 0.5011, 0.6757], ["Ba", 0.3991, 0.6906, 0.8337], ["O", 0.1953, 0.5887, 0.845], ["O", 0.0337, 0.0946, 0.1445], ["Nb", 0.2839, 0.97, 0.8542], ["O", 0.2186, 0.4986, 0.2974], ["O", 0.2503, 0.2658, 0.2684], ["Nb", 0.5807, 0.7201, 0.5757], ["O", 0.6457, 0.1247, 0.942], ["O", 0.8428, 0.699, 0.1348], ["O", 0.655, 0.6809, 0.7134], ["O", 0.7169, 0.9058, 0.8129], ["O", 0.4163, 0.2068, 0.6063], ["O", 0.5384, 0.5008, 0.8263], ["Ba", 0.0645, 0.723, 0.7182], ["Nb", 0.1005, 0.9522, 0.1189], ["O", 0.779, 0.4432, 0.9174], ["O", 0.8792, 0.3646, 0.3483], ["Nb", 0.7254, 0.2657, 0.9324], ["Nb", 0.3169, 0.684, 0.1997], ["N", 0.1893, 0.9741, 0.9928], ["O", 0.4845, 0.4105, 0.4009], ["Nb", 0.1524, 0.5203, 0.9857], ["Nb", 0.9605, 0.7501, 0.058], ["Nb", 0.2158, 0.4517, 0.737], ["N", 0.6133, 0.871, 0.5349], ["O", 0.8135, 0.2529, 0.0532], ["O", 0.6347, 0.9222, 0.0659], ["O", 0.1343, 0.3778, 0.0784], ["N", 0.6263, 0.6083, 0.4726], ["O", 0.2129, 0.3008, 0.6914], ["O", 0.6294, 0.1004, 0.4357], ["Nb", 0.5374, 0.0179, 0.0019], ["Ba", 0.6235, 0.7213, 0.1248], ["O", 0.4273, 0.7185, 0.599], ["Nb", 0.4536, 0.4367, 0.9877], ["O", 0.8129, 0.1052, 0.6342], ["O", 0.9652, 0.6559, 0.3563], ["Nb", 0.3662, 0.954, 0.2002], ["Nb", 0.7916, 0.7781, 0.8015], ["O", 0.2391, 0.7421, 0.3264], ["O", 0.8915, 0.5738, 0.7702], ["O", 0.2388, 0.8383, 0.7886], ["O", 0.948, 0.9126, 0.0572], ["Nb", 0.7805, 0.2487, 0.3796], ["Nb", 0.9194, 0.4227, 0.7914], ["N", 0.2525, 0.5755, 0.0872], ["N", 0.8546, 0.2655, 0.8275], ["Nb", 0.7876, 0.2483, 0.6705], ["Ba", 0.2723, 0.5822, 0.4827], ["Nb", 0.2813, 0.1526, 0.6532], ["N", 0.4399, 0.958, 0.3417], ["O", 0.689, 0.2443, 0.2591], ["Nb", 0.2502, 0.3962, 0.1913], ["O", 0.7016, 0.9059, 0.3027], ["Ba", 0.2938, 0.8931, 0.5119], ["Nb", 0.0658, 0.7683, 0.341], ["O", 0.7142, 0.6715, 0.9111], ["Ba", 0.8576, 0.5284, 0.5099], ["O", 0.7307, 0.4524, 0.6979], ["Ba", 0.0882, 0.1447, 0.3501], ["Ba", 0.8076, 0.0444, 0.1594], ["O", 0.2207, 0.1157, 0.8103], ["N", 0.4416, 0.0702, 0.1184], ["Nb", 0.5932, 0.956, 0.3973], ["Ba", 0.574, 0.0384, 0.7013], ["O", 0.6655, 0.5191, 0.2363], ["Ba", 0.8559, 0.4646, 0.1535], ["Ba", 0.0708, 0.1946, 0.9499], ["Ba", 0.5284, 0.387, 0.6191], ["O", 0.9252, 0.7757, 0.8908], ["O", 0.4024, 0.3825, 0.1335], ["N", 0.3838, 0.8098, 0.1305], ["O", 0.0652, 0.4076, 0.8551], ["Ba", 0.4753, 0.2184, 0.299], ["O", 0.2135, 0.9817, 0.2428], ["N", 0.443, 0.6277, 0.2788], ["Nb", 0.5565, 0.5357, 0.3436], ["N", 0.0858, 0.7799, 0.1583], ["N", 0.4404, 0.9511, 0.8921], ["O", 0.115, 0.7694, 0.4977], ["O", 0.1219, 0.5189, 0.6361], ["Ba", 0.8547, 0.9333, 0.5022], ["O", 0.8603, 0.7834, 0.661], ["O", 0.7302, 0.3079, 0.5239], ["O", 0.2018, 0.0987, 0.5334], ["O", 0.0164, 0.59, 0.018], ["O", 0.9259, 0.3617, 0.6468], ["O", 0.6497, 0.2409, 0.7438], ["O", 0.9995, 0.9082, 0.3421], ["Nb", 0.6871, 0.539, 0.8214], ["O", 0.8708, 0.1235, 0.3725], ["O", 0.3192, 0.4186, 0.9042], ["O", 0.4811, 0.5813, 0.0204], ["O", 0.5821, 0.3443, 0.9767], ["O", 0.3517, 0.0092, 0.6875]]}, "structure_after_r2scan": {"lattice_angstrom": [[11.554, 0.008, -0.085], [0.008, 12.182, 0.017], [-0.085, 0.017, 11.988]], "sites_fractional": [["O", 0.3554, 0.5147, 0.6816], ["Ba", 0.409, 0.6954, 0.8347], ["O", 0.2011, 0.5915, 0.8442], ["O", 0.0313, 0.0906, 0.1392], ["Nb", 0.2797, 0.9687, 0.8502], ["O", 0.1962, 0.4881, 0.3041], ["O", 0.2565, 0.2683, 0.2571], ["Nb", 0.5758, 0.7269, 0.5744], ["O", 0.6427, 0.1244, 0.939], ["O", 0.8464, 0.6877, 0.1338], ["O", 0.6442, 0.6839, 0.7147], ["O", 0.7132, 0.9065, 0.8202], ["O", 0.4246, 0.191, 0.6044], ["O", 0.5431, 0.4925, 0.8338], ["Ba", 0.0615, 0.7193, 0.7143], ["Nb", 0.0969, 0.9493, 0.1171], ["O", 0.7853, 0.4392, 0.912], ["O", 0.8906, 0.3522, 0.3535], ["Nb", 0.7265, 0.2633, 0.9287], ["Nb", 0.298, 0.6947, 0.2034], ["N", 0.1906, 0.9736, 0.9945], ["O", 0.4717, 0.4147, 0.4069], ["Nb", 0.1596, 0.5196, 0.983], ["Nb", 0.9643, 0.7408, 0.0556], ["Nb", 0.2241, 0.4559, 0.7387], ["N", 0.6133, 0.876, 0.5349], ["O", 0.821, 0.2444, 0.0469], ["O", 0.6417, 0.9169, 0.0604], ["O", 0.1355, 0.3815, 0.0762], ["N", 0.6155, 0.6143, 0.4721], ["O", 0.24, 0.3078, 0.694], ["O", 0.6416, 0.1026, 0.4234], ["Nb", 0.5411, 0.0138, 0.0002], ["Ba", 0.6228, 0.7261, 0.1408], ["O", 0.4178, 0.7288, 0.5944], ["Nb", 0.4621, 0.4426, 0.9946], ["O", 0.8239, 0.1073, 0.6344], ["O", 0.9626, 0.6538, 0.3642], ["Nb", 0.3657, 0.9575, 0.2018], ["Nb", 0.7866, 0.7795, 0.8047], ["O", 0.2269, 0.739, 0.3434], ["O", 0.8905, 0.5704, 0.7698], ["O", 0.2335, 0.8372, 0.79], ["O", 0.945, 0.9012, 0.0588], ["Nb", 0.7844, 0.2407, 0.3813], ["Nb", 0.9252, 0.4218, 0.7886], ["N", 0.2546, 0.5758, 0.093], ["N", 0.8645, 0.2678, 0.8259], ["Nb", 0.7944, 0.2469, 0.6694], ["Ba", 0.2776, 0.5744, 0.4794], ["Nb", 0.2807, 0.152, 0.6539], ["N", 0.4359, 0.9653, 0.3463], ["O", 0.697, 0.2501, 0.2553], ["Nb", 0.2505, 0.4048, 0.1934], ["O", 0.6925, 0.8965, 0.298], ["Ba", 0.2868, 0.898, 0.5087], ["Nb", 0.0518, 0.7728, 0.3389], ["O", 0.7133, 0.6699, 0.909], ["Ba", 0.8525, 0.519, 0.5036], ["O", 0.7242, 0.4585, 0.6888], ["Ba", 0.0937, 0.1556, 0.341], ["Ba", 0.81, 0.0355, 0.1658], ["O", 0.2153, 0.1152, 0.8071], ["N", 0.4472, 0.0675, 0.1185], ["Nb", 0.5954, 0.9592, 0.397], ["Ba", 0.5764, 0.0381, 0.7022], ["O", 0.663, 0.518, 0.2464], ["Ba", 0.8489, 0.4525, 0.154], ["Ba", 0.0732, 0.1968, 0.9529], ["Ba", 0.5208, 0.3791, 0.6244], ["O", 0.9292, 0.7722, 0.8899], ["O", 0.4118, 0.3942, 0.1417], ["N", 0.3807, 0.8128, 0.1402], ["O", 0.0763, 0.407, 0.8511], ["Ba", 0.4793, 0.2233, 0.2916], ["O", 0.2082, 0.9802, 0.247], ["N", 0.4256, 0.6262, 0.2815], ["Nb", 0.5454, 0.5372, 0.3464], ["N", 0.0987, 0.7709, 0.1558], ["N", 0.4396, 0.9472, 0.8914], ["O", 0.0786, 0.8144, 0.494], ["O", 0.1234, 0.5167, 0.6359], ["Ba", 0.8737, 0.9341, 0.505], ["O", 0.8533, 0.7852, 0.6644], ["O", 0.7296, 0.3025, 0.5227], ["O", 0.1926, 0.107, 0.5343], ["O", 0.0178, 0.5873, 0.0107], ["O", 0.9281, 0.3612, 0.6442], ["O", 0.6537, 0.2407, 0.7468], ["O", 0.9699, 0.9001, 0.3058], ["Nb", 0.6931, 0.5386, 0.8183], ["O", 0.8783, 0.1183, 0.3722], ["O", 0.3212, 0.4238, 0.911], ["O", 0.4933, 0.5839, 0.0217], ["O", 0.5925, 0.3454, 0.9885], ["O", 0.3458, 0.0063, 0.6873]]}, "run_times": ["r²SCAN and HSE06 on the channel's crystal in our DFT code (8 atoms): 296 s on 16 vCPUs (Intel Xeon).", "melt, quench and vibrations of the glass with PET-MAD, 6 runs (96 atoms): 869 to 2,609 s each on 4 vCPUs (AMD EPYC, Intel Xeon).", "r²SCAN relaxation of the glass in our DFT code, 6 runs (96 atoms): 337 to 825 s each on 16 vCPUs (AMD EPYC, Intel Xeon).", "levels of the glass in our DFT code, once with HSE06 and twice with dielectric-dependent PBE0, 6 runs (96 atoms): 291 to 549 s each on 16 vCPUs (AMD EPYC).", "melt and quench of the insulator on the channel with PET-MAD, 10 runs (257 atoms): 1,080 to 1,314 s each on 16 vCPUs (AMD EPYC).", "r²SCAN relaxation of the stack in our DFT code, 10 runs (257 atoms): 516 to 877 s each on 16 vCPUs (AMD EPYC, Intel Xeon)."]}